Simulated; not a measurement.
{"formula": "Ca2YMoO6", "space_group": "P2_1/c", "property": "phonon spectrum", "method": {"name": "harmonic phonons by finite displacements in r²SCAN+U", "program": "The DFT code for the forces and phonopy 4.13 for the interpolation, with our own scripts for the force constants and sums", "known_error": "In our tests of r²SCAN on magnetic insulators, mostly with a U, the highest optical frequency at Γ, without any longitudinal shift, was typically 1% from the measured one and at worst 35% (17 crystals), and the entropy, which lacks the spins' part, up to 22% too low (4)."}, "notes": ["The force constants are from frozen waves at 8 distinct wavevectors, on a superlattice that is at least 11 Å across.", "The LO–TO splitting is from Born charges and ε∞ found by perturbation theory with PBEsol+U, on the crystal as relaxed in PBEsol+U, with a U of 4.38 eV on Mo, so the longitudinal modes and the highest frequency are less sure than the rest.", "The sums over the modes are given whether or not the crystal survives to each temperature, and leave out anharmonicity, thermal expansion and the spins' part.", "An instability between the calculated wavevectors could be missed, as could a weak one to a uniform strain.", "The Debye temperature is that of a Debye spectrum with the same mean frequency, and can lie far from the usual one, which rests on the sound waves.", "The dispersion's lines are in the reciprocal axes of the conventional cell, and run from Γ up to the wave that doubles the primitive cell. A point with * is interpolated, which is least sure for the lowest branches, and can make a real mode imaginary. At ζ = 0 the longitudinal modes have their shift for that direction.", "Wavevectors q are in the reciprocal axes of the conventional cell.", "The remaining notes are on the crystal's structure and ground state.", "The gap in r²SCAN+U may be too narrow, but a U on Mo or W can also open a gap in a crystal that is really a metal.", "r²SCAN+U can choose the wrong magnetic order, or give one to a crystal that really has none.", "A U can give moments to a compound with one d electron that really has none, as it does the metal SrVO₃, and VO₂, whose ions really pair."], "caution": "The crystal's structure or ground state is in some doubt; see the notes after the results.", "structure": {"cell": {"a": 5.547, "b": 5.792, "c": 9.839, "beta": 125.08}, "sites": [["Ca", "4e", 0.2385, 0.0566, 0.7499], ["Y", "2a", 0, 0, 0], ["Mo", "2d", 0.5, 0, 0.5], ["O", "4e", 0.1656, 0.1762, 0.4492], ["O", "4e", 0.2564, 0.7099, 0.4354], ["O", "4e", 0.377, 0.0494, 0.2652]], "relaxed_in": "r²SCAN+U (U = 2.7 eV on Mo)", "starting_structure": "a calculated one from the Alexandria database"}, "values": {"has_imaginary_modes": false, "highest_frequency_cm-1": 766, "optical_frequencies_at_gamma_cm-1": [86, 102, 115, 126, 133, 136, 138, 141, 149, 165, 177, 177, 183, 186, 192, 210, 212, 214, 219, 221, 241, 256, 256, 258, 264, 265, 286, 292, 294, 296, 305, 332, 342, 342, 359, 364, 365, 381, 409, 412, 412, 418, 422, 442, 448, 481, 490, 497, 506, 540, 546, 552, 554, 556, 665, 754, 766], "frequencies_at_zone_boundary_cm-1": {"q = (1/2, 1/2, 1/2)": [70, 70, 93, 93, 118, 118, 136, 136, 138, 138, 141, 141, 148, 148, 185, 185, 193, 193, 197, 197, 210, 210, 220, 220, 239, 239, 259, 259, 297, 297, 309, 309, 313, 313, 350, 350, 351, 351, 389, 389, 390, 390, 406, 406, 444, 444, 446, 446, 493, 493, 507, 507, 554, 554, 569, 569, 677, 677, 757, 757], "q = (0, 0, 1/2)": [70, 70, 75, 75, 103, 103, 132, 132, 146, 146, 153, 153, 171, 171, 181, 181, 190, 190, 210, 210, 214, 214, 233, 233, 249, 249, 261, 261, 286, 286, 296, 296, 302, 302, 344, 344, 352, 352, 370, 370, 409, 409, 413, 413, 435, 435, 444, 444, 491, 491, 522, 522, 544, 544, 553, 553, 680, 680, 760, 760], "q = (1/2, 0, 0)": [75, 83, 96, 98, 106, 107, 117, 118, 130, 141, 146, 147, 161, 166, 176, 189, 191, 201, 201, 208, 222, 241, 241, 252, 253, 256, 261, 273, 286, 289, 297, 298, 311, 318, 328, 342, 345, 360, 360, 375, 383, 391, 396, 396, 442, 452, 456, 468, 512, 514, 517, 526, 531, 536, 543, 554, 719, 726, 752, 753], "q = (0, 1/2, 0)": [79, 79, 98, 98, 115, 115, 119, 119, 136, 136, 156, 156, 166, 166, 184, 184, 188, 188, 204, 204, 220, 220, 233, 233, 248, 248, 282, 282, 284, 284, 296, 296, 320, 320, 332, 332, 372, 372, 380, 380, 387, 387, 395, 395, 440, 440, 459, 459, 490, 490, 531, 531, 545, 545, 553, 553, 715, 715, 747, 747], "q = (1/2, 0, 1/2)": [81, 81, 100, 100, 107, 107, 118, 118, 128, 128, 138, 138, 173, 173, 180, 180, 194, 194, 217, 217, 226, 226, 239, 239, 249, 249, 267, 267, 289, 289, 295, 295, 312, 312, 339, 339, 348, 348, 377, 377, 380, 380, 398, 398, 448, 448, 465, 465, 497, 497, 524, 524, 528, 528, 560, 560, 719, 719, 754, 754], "q = (0, 1/2, 1/2)": [86, 86, 99, 99, 108, 108, 122, 122, 126, 126, 148, 148, 173, 173, 191, 191, 203, 203, 206, 206, 228, 228, 235, 235, 254, 254, 278, 278, 281, 281, 290, 290, 319, 319, 340, 340, 361, 361, 373, 373, 389, 389, 397, 397, 446, 446, 451, 451, 507, 507, 531, 531, 540, 540, 553, 553, 720, 720, 747, 747], "q = (1/2, 1/2, 0)": [96, 96, 109, 109, 114, 114, 121, 121, 132, 132, 135, 135, 160, 160, 162, 162, 186, 186, 203, 203, 206, 206, 233, 233, 263, 263, 268, 268, 279, 279, 318, 318, 331, 331, 345, 345, 352, 352, 380, 380, 384, 384, 394, 394, 440, 440, 461, 461, 504, 504, 525, 525, 536, 536, 568, 568, 682, 682, 758, 758]}, "dispersion_cm-1": {"(ζ, 0, 0)": {"ζ = 0": [0, 0, 0, 89, 102, 115, 132, 133, 138, 141, 144, 149, 165, 177, 183, 186, 187, 192, 212, 213, 217, 219, 241, 256, 256, 258, 260, 265, 268, 288, 292, 294, 299, 305, 332, 342, 349, 359, 364, 379, 409, 412, 412, 418, 421, 441, 442, 449, 490, 493, 498, 506, 540, 552, 554, 556, 665, 712, 754, 766], "ζ = 1/4*": [66, 68, 88, 100, 111, 111, 126, 126, 133, 137, 145, 153, 159, 168, 169, 186, 189, 190, 201, 207, 224, 229, 235, 243, 260, 264, 269, 271, 282, 284, 294, 300, 309, 313, 340, 340, 343, 345, 360, 380, 391, 403, 404, 405, 430, 452, 458, 458, 494, 502, 504, 508, 539, 542, 552, 565, 690, 718, 753, 763], "ζ = 1/2": [75, 83, 96, 98, 106, 107, 117, 118, 130, 141, 146, 147, 161, 166, 176, 189, 191, 201, 201, 208, 222, 241, 241, 252, 253, 256, 261, 273, 286, 289, 297, 298, 311, 318, 328, 342, 345, 360, 360, 375, 383, 391, 396, 396, 442, 452, 456, 468, 512, 514, 517, 526, 531, 536, 543, 554, 719, 726, 752, 753]}, "(0, ζ, 0)": {"ζ = 0": [0, 0, 0, 86, 103, 119, 126, 133, 136, 141, 142, 149, 166, 177, 177, 183, 187, 202, 210, 212, 217, 219, 221, 252, 256, 256, 264, 265, 268, 286, 292, 296, 305, 305, 338, 343, 359, 364, 365, 381, 399, 409, 412, 418, 422, 424, 448, 449, 481, 497, 501, 540, 546, 547, 552, 556, 665, 700, 754, 766], "ζ = 1/4*": [54, 60, 102, 104, 108, 117, 118, 121, 122, 133, 144, 156, 164, 175, 175, 187, 190, 194, 200, 208, 216, 216, 236, 238, 246, 256, 274, 280, 281, 283, 294, 300, 311, 311, 332, 337, 359, 364, 376, 384, 395, 400, 401, 408, 428, 432, 452, 459, 485, 498, 511, 536, 542, 544, 552, 562, 681, 709, 751, 761], "ζ = 1/2": [79, 79, 98, 98, 115, 115, 119, 119, 136, 136, 156, 156, 166, 166, 184, 184, 188, 188, 204, 204, 220, 220, 233, 233, 248, 248, 282, 282, 284, 284, 296, 296, 320, 320, 332, 332, 372, 372, 380, 380, 387, 387, 395, 395, 440, 440, 459, 459, 490, 490, 531, 531, 545, 545, 553, 553, 715, 715, 747, 747]}, "(0, 0, ζ)": {"ζ = 0": [0, 0, 0, 102, 108, 115, 129, 133, 138, 141, 149, 155, 165, 177, 178, 183, 187, 192, 210, 212, 213, 219, 241, 255, 256, 256, 258, 264, 265, 290, 292, 294, 304, 305, 332, 342, 359, 361, 364, 374, 409, 412, 412, 413, 418, 423, 442, 449, 490, 491, 506, 539, 540, 552, 554, 556, 665, 671, 754, 766], "ζ = 1/4*": [37, 40, 75, 94, 99, 105, 118, 133, 143, 147, 158, 161, 168, 171, 175, 184, 186, 192, 209, 210, 213, 216, 239, 247, 248, 251, 260, 265, 271, 292, 293, 297, 302, 304, 335, 346, 353, 359, 367, 372, 408, 411, 413, 416, 425, 427, 444, 448, 491, 491, 509, 534, 543, 548, 554, 554, 672, 675, 756, 765], "ζ = 1/2": [70, 70, 75, 75, 103, 103, 132, 132, 146, 146, 153, 153, 171, 171, 181, 181, 190, 190, 210, 210, 214, 214, 233, 233, 249, 249, 261, 261, 286, 286, 296, 296, 302, 302, 344, 344, 352, 352, 370, 370, 409, 409, 413, 413, 435, 435, 444, 444, 491, 491, 522, 522, 544, 544, 553, 553, 680, 680, 760, 760]}}, "density_of_states": {"bin_width_cm-1": 40, "percent_of_modes": [0, 2, 9, 10, 10, 9, 8, 9, 7, 9, 4, 6, 5, 7, 2, 0, 0, 3, 3, 1]}, "mean_frequency_cm-1": 321, "mean_frequency_by_element_cm-1": {"Ca": 203, "Y": 197, "Mo": 254, "O": 392}, "debye_temperature_of_the_mean_frequency_K": 616, "widest_gap_cm-1": 95, "branch_groups": [{"branches": 48, "range_cm-1": [0, 469], "kinetic_energy_percent": {"O": 51, "Ca": 25, "Y": 12, "Mo": 11}}, {"branches": 8, "range_cm-1": [481, 570], "kinetic_energy_percent": {"O": 94}}, {"branches": 2, "range_cm-1": [665, 728], "kinetic_energy_percent": {"O": 90}}, {"branches": 2, "range_cm-1": [746, 766], "kinetic_energy_percent": {"O": 98}}], "zero_point_energy_meV_per_atom": 59.7, "vibrational_free_energy_meV_per_atom": {"50 K": 60, "100 K": 58, "200 K": 48, "298 K": 31, "600 K": -61, "1000 K": -239}, "vibrational_entropy_J_per_K_mol_atoms": {"50 K": 1.1, "100 K": 4.9, "200 K": 13.6, "298 K": 20.9, "600 K": 36.3, "1000 K": 48.5}, "isochoric_heat_capacity_J_per_K_mol_atoms": {"50 K": 2.9, "100 K": 8.6, "200 K": 16.4, "298 K": 20.0, "600 K": 23.5, "1000 K": 24.4}, "isochoric_specific_heat_at_298_K_J_per_g_K": 0.554, "mean_on_site_force_constant_N_per_m": {"Ca": 117, "Y": 255, "Mo": 480, "O": 174}, "rms_displacement_along_one_axis_at_298_K_Å": {"Ca": 0.09, "Y": 0.067, "Mo": 0.058, "O": 0.091}, "rms_displacement_along_one_axis_at_0_K_Å": {"Ca": 0.05, "Y": 0.035, "Mo": 0.031, "O": 0.06}, "rms_displacement_by_axis_at_298_K_Å": {"Ca": {"a": 0.088, "b": 0.082, "c": 0.097}, "Y": {"a": 0.067, "b": 0.067, "c": 0.066}, "Mo": {"a": 0.057, "b": 0.057, "c": 0.057}, "O": {"a": 0.089, "b": 0.089, "c": 0.093}}}, "ground_state": {"method": "r²SCAN+U", "program": "dft", "energy_above_hull_meV_per_atom": 30, "magnetic_order": "ferromagnetic", "kind_of_order_is_decided_in_this_method": false}, "notes_on_the_results": {"notes": ["The optical frequencies at Γ are without the shift of the longitudinal modes, which takes none above the highest.", "The zone's boundary is listed only where a wave doubles the cell. The softest mode there has 36% of its kinetic energy on Ca, 31% on O, 20% on Y and 12% on Mo.", "The forces are those of its calculated ferromagnetic order at 0 K.", "The remaining notes are on the crystal's structure and ground state.", "The magnetic order is undecided, since the lowest states are too close to rank with confidence.", "The gap depends on the order: in r²SCAN+U and on the same k-points, another state, with opposed spins and no net moment, has a gap that is 0.39 eV wider."]}, "run_times": {"this_property": ["r²SCAN+U single point, 145 runs (spin-polarised): from 36 s (20 atoms, 256 k-points) to 6.1 min (40 atoms, 128 k-points) on 16 vCPUs, summing to 7.2 h.", "PBEsol+U single point, 4 runs (20 atoms, spin-polarised): from 9 s (24 k-points, light settings) to 21 s (36 k-points) on 4 vCPUs (AMD EPYC), summing to 54 s.", "PBEsol+U single point, 2 runs (20 atoms, spin-polarised): 13 s (150 k-points) and 15 s (192 k-points) on 16 vCPUs (AMD EPYC).", "PBEsol+U search for the lowest filling of the orbitals, 2 runs (20 atoms, 12 k-points, spin-polarised, light settings): 12 s to 2.0 min each on 4 vCPUs (AMD EPYC).", "PBEsol+U relaxation (20 atoms, 72 k-points, spin-polarised, 7 steps): 21 s on 16 vCPUs (AMD EPYC).", "PBEsol+U single point with band energies, 3 runs (20 atoms, 150 k-points, spin-polarised): from 14 s (bands at 20 k-points) to 23 s (bands at 166 k-points) on 16 vCPUs (AMD EPYC), summing to 56 s.", "PBEsol+U DFPT permittivity and Born charges with their ground state (20 atoms, 96 k-points, further k-points of its own for the field's response, spin-polarised): 92 s on 16 vCPUs (AMD EPYC).", "phonopy, phonon spectrum and thermal properties from given force constants (20 atoms): 13 s on 4 vCPUs (Intel Xeon).", "phonopy, phonon density of states from given force constants (20 atoms): 4 s on 4 vCPUs (Intel Xeon).", "phonopy, phonon dispersion from given force constants (20 atoms): 2 s on 4 vCPUs (Intel Xeon).", "Together these used 116 vCPU-hours."]}}